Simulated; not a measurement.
{"formula": "C30H30Dy2N2O16", "space_group": "P-1", "property": "band gap", "method": {"name": "HSE06, without phonons or spin–orbit coupling", "program": "our DFT code", "known_error": "In our tests on crystals other than halides to which it gave 4 to 6 eV, HSE06 missed 14 measured band gaps by 0.4 eV on average, nearly always too narrow, and 28 edges of absorption by as much, either way."}, "notes": ["Real 4f levels can lie within the gap, and absorb light below it.", "Coordinates of k are in the reciprocal axes of the conventional cell.", "The remaining notes are on the crystal's structure and ground state.", "Dy is calculated as trivalent, with its 4f electrons held in the core, so their moment and levels are left out. Its PAW file is pslibrary's, regenerated with an added f projector that was set by agreement with VASP."], "caution": "The crystal's structure or ground state is in some doubt; see the notes after the results.", "values": {"band_gap_eV": 4.41, "gap_type": "direct", "valence_top_at": "zone-boundary point k = (0.5, 0, 0.5)", "conduction_bottom_at": "zone-boundary point k = (0.5, 0, 0.5)", "least_direct_gap_eV": 4.41}, "structure": {"cell": {"a": 8.576, "b": 10.177, "c": 10.609, "alpha": 62.79, "beta": 70.95, "gamma": 81.84}, "sites": [["N", "2i", 0.1363, 0.2319, 0.2822], ["H", "2i", -0.0108, 0.8718, 0.4887], ["H", "2i", 0.0619, 0.6953, 0.5884], ["H", "2i", 0.0469, 0.3204, 0.8956], ["H", "2i", 0.0703, 0.1435, 0.1633], ["H", "2i", 0.104, 0.8497, 0.6101], ["H", "2i", 0.0784, 0.4093, 0.6112], ["H", "2i", 0.1376, 0.1514, 0.7324], ["H", "2i", 0.1943, 0.0261, 0.2768], ["H", "2i", 0.2391, 0.6355, 0.9697], ["H", "2i", 0.2315, 0.4137, 0.6631], ["H", "2i", 0.2916, 0.9533, 0.891], ["H", "2i", 0.2837, 0.1818, 0.1093], ["H", "2i", 0.3512, 0.3521, 0.1563], ["H", "2i", 0.4649, 0.7436, 0.6999], ["H", "2i", 0.5222, 0.9503, 0.7443], ["Dy", "2i", 0.3684, 0.564, 0.3437], ["C", "2i", 0.0139, 0.7981, 0.5938], ["C", "2i", 0.024, 0.3997, 0.9407], ["C", "2i", 0.078, 0.0848, 0.8494], ["C", "2i", 0.0866, 0.8891, 0.0874], ["C", "2i", 0.1339, 0.5777, 0.9824], ["C", "2i", 0.1578, 0.4764, 0.9233], ["C", "2i", 0.1638, 0.9748, 0.937], ["C", "2i", 0.1797, 0.7668, 0.1774], ["C", "2i", 0.173, 0.1404, 0.2038], ["C", "2i", 0.2419, 0.3326, 0.2525], ["C", "2i", 0.3267, 0.4474, 0.8441], ["C", "2i", 0.4386, 0.7635, 0.444], ["C", "2i", 0.4821, 0.8558, 0.6127], ["C", "2i", 0.4711, 0.8846, 0.4742], ["C", "2i", 0.512, 0.9707, 0.6378], ["O", "2i", 0.1091, 0.6866, 0.314], ["O", "2i", 0.1829, 0.4604, 0.5804], ["O", "2i", 0.2195, 0.4019, 0.3281], ["O", "2i", 0.3272, 0.7437, 0.1167], ["O", "2i", 0.3465, 0.3633, 0.7805], ["O", "2i", 0.3721, 0.7956, 0.3443], ["O", "2i", 0.449, 0.5072, 0.8388], ["O", "2i", 0.4767, 0.6306, 0.5182]], "relaxed_in": "r²SCAN+rVV10", "starting_structure": "a measured one from the Crystallography Open Database"}, "ground_state": {"method": "r²SCAN+rVV10", "program": "our DFT code", "energy_above_hull_meV_per_atom": 147, "band_gap_eV": 3.49, "magnetic_order_without_4f_moments": "none"}, "notes_on_the_results": {"notes": ["The remaining notes are on the crystal's structure and ground state.", "Its volume ends 5% smaller than in the measured structure from which it began."]}, "run_times": {"this_property": ["Our DFT code, HSE06 single point with band energies (80 atoms, 8 k-points, bands at 4 k-points): 5.2 min on 32 vCPUs (AMD EPYC)."]}}